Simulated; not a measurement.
{"formula": "Gd2Cl5", "space_group": "P2_1/m", "property": "electric field gradients and quadrupole couplings", "method": {"name": "r²SCAN+rVV10", "program": "dft", "known_error": "In our tests on 74 crystals, none a known magnet or with a U, 83 quadrupole couplings lay typically 10% from the measured ones, but small ones can be far off, and in four salts with nearly degenerate d orbitals Fe's Mössbauer splittings were mostly 1.6 to 3 times too large."}, "notes": ["The gradients are for atoms at rest. Vzz is the tensor's principal value of largest size. A coupling is the size of eQVzz/h, for the isotope's tabulated quadrupole moment Q (Stone, IAEA, INDC(NDS)-0833, 2021). A site's number counts its element's sites in the structure's order.", "Spin–orbit coupling is left out, which can move the gradients at and beside Gd. In our tests it moved some heavy elements' by next to nothing, and Bi's in Bi₂Se₃ by over half.", "The gradient at Gd1 and Gd2 is less sure than the known error says: in our tests on three metals, Gd's was 0.4 to 1.6 times the measured one.", "The gradients are those of the magnetic state, whose order, uneven filling of the orbitals or slight distortion can give a site a gradient or an asymmetry that the structure's symmetry forbids. Where it makes a site's atoms differ, the largest is given. An NQR line leaves out the hyperfine field of that order, which would split it.", "The remaining notes are on the crystal's structure and ground state.", "r²SCAN+rVV10 can choose the wrong magnetic order, or give one to a crystal that really has none."], "caution": "Some of these results are doubtful; see the notes after them.", "values": {"sites": {"Gd1": {"Vzz_1e21_V_per_m2": 9.37, "asymmetry": 0.39, "isotope": "155Gd", "quadrupole_coupling_size_MHz": 288, "highest_NQR_line_MHz": 147}, "Gd2": {"Vzz_1e21_V_per_m2": 2.7, "asymmetry": 0.39, "isotope": "155Gd", "quadrupole_coupling_size_MHz": 82.9, "highest_NQR_line_MHz": 42.5}, "Cl1": {"Vzz_1e21_V_per_m2": -3.69, "asymmetry": 0.94, "Vzz_axis": "at 72° to its shortest bond (to Gd)", "isotope": "35Cl", "quadrupole_coupling_size_MHz": 7.29, "highest_NQR_line_MHz": 4.15}, "Cl2": {"Vzz_1e21_V_per_m2": -3.93, "asymmetry": 0.67, "Vzz_axis": "at 71° to its shortest bond (to Gd)", "isotope": "35Cl", "quadrupole_coupling_size_MHz": 7.76, "highest_NQR_line_MHz": 4.16}, "Cl3": {"Vzz_1e21_V_per_m2": -7.43, "asymmetry": 0.58, "Vzz_axis": "at 89° to its shortest bond (to Gd)", "isotope": "35Cl", "quadrupole_coupling_size_MHz": 14.7, "highest_NQR_line_MHz": 7.74}, "Cl4": {"Vzz_1e21_V_per_m2": -1.43, "asymmetry": 0.7, "Vzz_axis": "at 27° to its shortest bond (to Gd)", "isotope": "35Cl", "quadrupole_coupling_size_MHz": 2.82, "highest_NQR_line_MHz": 1.52}, "Cl5": {"Vzz_1e21_V_per_m2": -1.44, "asymmetry": 0.89, "Vzz_axis": "at 38° to its shortest bond (to Gd)", "isotope": "35Cl", "quadrupole_coupling_size_MHz": 2.85, "highest_NQR_line_MHz": 1.6}}}, "structure": {"cell": {"a": 7.209, "b": 3.895, "c": 12.314, "beta": 88.71}, "sites": [["Gd", "2e", 0.0744, 0.25, 0.1617], ["Gd", "2e", 0.5749, 0.25, 0.6597], ["Cl", "2e", 0.1459, 0.25, 0.9299], ["Cl", "2e", 0.3116, 0.25, 0.4883], ["Cl", "2e", 0.6677, 0.25, 0.2716], ["Cl", "2e", 0.6539, 0.25, 0.8801], ["Cl", "2e", 0.9554, 0.25, 0.6779]], "relaxed_in": "r²SCAN+rVV10", "starting_structure": "a calculated one, made by putting other elements into a structure from the Materials Project or the Crystallography Open Database and relaxing it with the learned potential PET-OMat"}, "ground_state": {"method": "r²SCAN+rVV10", "program": "dft", "energy_above_hull_meV_per_atom": 0, "magnetic_order": "ferromagnetic", "kind_of_order_is_decided_in_this_method": false}, "notes_on_the_results": {"notes": ["By Löwdin's projections, Cl1's p orbital along the axis of Vzz holds 1.85 electrons, and the two across it 1.78 each on average; Cl2's p orbital along the axis of Vzz holds 1.85 electrons, and the two across it 1.78 each on average; Cl3's p orbital along the axis of Vzz holds 1.90 electrons, and the two across it 1.78 each on average. These counts move charge from anions to cations, so they compare only between sites with like neighbours, and to about 0.03 electron. In our tests an imbalance of under 0.2 electron followed the gradient poorly.", "Where the asymmetry is near 1, Vzz's sign and axis say little.", "The remaining notes are on the crystal's structure and ground state.", "The crystal's strongest bonds, judged by their lengths, formed layers before its relaxation, and now form a three-dimensional network.", "The magnetic order is undecided, since the lowest states are too close to rank with confidence.", "At its size, the gap in r²SCAN+rVV10 is typically 20 to 40% too narrow, by our tests, and can be under half the real one."]}, "run_times": {"this_property": ["r²SCAN+rVV10 single point with electric field gradients (14 atoms, 120 k-points, spin-polarised): 46 s on 16 vCPUs (AMD EPYC).", "r²SCAN+rVV10 single point (14 atoms, 120 k-points, spin-polarised): 92 s on 16 vCPUs (Intel Xeon).", "Together these used 37 vCPU-minutes."]}}